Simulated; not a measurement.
{"fragment": "AlHCl2", "formula": "AlHCl2", "face": "IrAl(110)", "about": "Part of a network of reactions for the thermal atomic layer deposition of IrAl on itself. The slab was cut from the crystal at rev-vdW-DF2's lattice (a = 3.006 Å), and is 6.5 Å thick, with its lowest 50% of atoms held and Al and Ir outermost. In rev-vdW-DF2 it had the lowest surface energy, by only 1 to 3%, of 8 endings of 5 low-index faces that aren't polar, each in its smallest cell, at chemical potentials midway between those of the film's equilibria with its two neighbouring solids. In rev-vdW-DF2's tests of this slab with Cl, CO and an adatom, a finer k-mesh than the energies' moved an energy of adsorption by up to 0.04 eV (2.2%), a wider cell (where the site was the same) by 0.02 eV (1.0%), and more held layers by 0.08 eV (4.1%), where the percentages are of those energies' mean size.", "method": "Plane-wave PAW DFT. rev-vdW-DF2 made the structures and vibrations, from starts that learned potentials proposed, and r²SCAN+rVV10, optB88-vdW and RPBE are single points on those structures. optB88-vdW is close kin to rev-vdW-DF2, so their agreement shows little, and RPBE has no dispersion, so it binds large fragments too weakly. A star marks what is adsorbed. Each fragment is alone in its cell on a clean face, where a film that grows is crowded and rough. Energies are electronic, with no zero-point energy unless they say so. The slab is Al32Ir32, with its lowest 32 atoms held, in a cell of 1.02 nm² by 22.5 Å, with a dipole correction. Its k-mesh is 2×2 shifted for structures and 3×3 for energies, which are extrapolated from a Gaussian smearing of 0.2 eV. Each energy had a search for lower electronic states. rev-vdW-DF2's also tested for a magnet, and the other methods have spin only where it found one. Free molecules and solids were relaxed in rev-vdW-DF2 too, in cells and meshes of their own, and each method has one cutoff for them and the slab. Atoms count as bonded within 1.22 times the sum of their covalent radii plus 0.1 Å, and hollows of different stacking aren't told apart. Wavenumbers are with the slab held still, so by the reduced mass the stretch of a bond to one of its atoms is too low, by up to about half where that atom is much the lighter.", "search": "The learned potential PET-MAD relaxed 112 starts, which were made by docking it at random sites. It then tried 64 changes to the lowest. Another learned potential relaxed 144 more starts. DFT relaxed 7 of the proposed structures.", "known_errors": ["Against 9 binding energies of H, O and small molecules on Ru, Rh and Ir, derived from measurements, the mean absolute error was 0.33 eV (29% of the mean size) in rev-vdW-DF2, 0.49 (43%) in r²SCAN+rVV10, 0.33 (29%) in optB88-vdW and 0.29 (25%) in RPBE. In rev-vdW-DF2, all of them were too strong. RPBE's error is mostly that of NH₃ and two alkanes, which it binds too weakly or not at all. In rev-vdW-DF2, 7 differences between them of over 0.2 eV (0.61 on average) were 25% off, and 100% had the right sign. So rev-vdW-DF2 missed our pass mark (0.2 eV and 25%, with differences under 50% off and 85% right in sign). Trends between faces are barely tested. No measured case had a halogen, a precursor or a large ligand, or was on Mo or a compound.", "In all 26 whole reactions that were checked against tabulated enthalpies (of metal halides, carbonyls and RuO₄), all four methods put the way from the gaseous precursor to the film too far uphill, by a mean 1.6 to 1.9 eV a molecule (47% to 57% of the mean size). Their spread doesn't show this error, and how it's shared among the steps is unknown.", "A random 75 early fragments were searched again, about three times as hard and from another seed. In rev-vdW-DF2 that found a state over 0.1 eV lower (3% of a mean formation energy) in 6 of them, by at most 0.8 eV. The larger ones among them had had about 50 to 65 starts on PET-MAD, where later ones have 112."], "first_starts_that_became_something_else_on_PET-MAD": {"AlCl2* + H*": 62, "AlCl* + Cl* + H*": 3, "AlH* + 2 Cl*": 2, "AlHCl* + Cl*": 1}, "adsorption_energy_eV": {"reaction": "AlHCl2(g) → AlHCl2*", "rev-vdW-DF2": -3.05, "r²SCAN+rVV10": -3.44, "optB88-vdW": -2.97, "RPBE": -2.32, "range": "1.12 eV, 38% of their mean size (0.47 eV without RPBE)", "signs": "agree"}, "formation_energy_eV": {"reaction": "Al(solid) + 2 HCl(g) → AlHCl2* + 0.5 H2(g)", "rev-vdW-DF2": -4.71, "r²SCAN+rVV10": -5.12, "optB88-vdW": -4.88, "RPBE": -3.94, "range": "1.18 eV, 25% of their mean size (0.41 eV without RPBE)", "signs": "agree"}, "desorption": {"about": "Whole, by detailed balance with an ideal gas, assuming that every collision sticks with no barrier, on 15 sites a nm². It may react sooner. The adsorbate's atoms vibrate harmonically on a rigid slab, with imaginary modes and those under 50 cm⁻¹ raised to that, which understates the entropy of what is loosely bound.", "°C": [200, 300, 400], "rev-vdW-DF2_zero_point_change_on_adsorbing_eV": 0.03, "free_energy_of_adsorption_at_10_Pa_eV": {"rev-vdW-DF2": [-1.76, -1.51, -1.26], "r²SCAN+rVV10": [-2.16, -1.9, -1.65], "optB88-vdW": [-1.68, -1.43, -1.18], "RPBE": [-1.03, -0.78, -0.53]}, "log10_rate_constant_per_s": {"rev-vdW-DF2": [-14.9, -9.4, -5.6], "r²SCAN+rVV10": [-19.0, -12.9, -8.5], "optB88-vdW": [-14.0, -8.7, -5.0], "RPBE": [-7.1, -3.0, -0.1], "range": [11.9, 9.9, 8.4], "range_without_RPBE": [5.0, 4.2, 3.5]}}, "in_rev-vdW-DF2": {"bonded": "Al to 2 Al and 2 Ir; Cl to 1 Al; H to 1 Ir", "bonds_to_the_slab_Å": {"Al1–Ir(s)": [2.46, 2.62], "Al1–Al(s)": [2.85, 2.98], "Cl3–Al(s)": [2.6], "H4–Ir(s)": [1.64]}, "own_bonds_Å": {"Al1–Cl2": 2.12, "Al1–Cl3": 2.22}, "bader_charge_e": 0.35, "bader_charges_e": {"Al1": 2.2, "Cl2": -0.8, "Cl3": -0.83, "H4": -0.21}, "work_function_eV": {"clean": 5.22, "with_it": 5.65}, "d_band_centre_of_the_bonded_atoms_when_clean_eV": -1.69, "largest_move_of_a_slab_atom_Å": 0.17, "wavenumbers_cm-1": "42 59 82 119 134 173 225 269 405 525 654 1966", "poses_and_their_eV_above_it_on_the_structures_mesh": [["Al to 2 Al and 2 Ir; Cl to 1 Al; H to 1 Ir", 0.0], ["Al to 1 Al and 1 Ir; Cl to 1 Ir; H to 1 Al", 1.05], ["Al to 1 Al and 1 Ir; Cl to 1 Ir; Cl to 1 Al", 1.1], ["Al to 1 Al and 1 Ir; Cl to 1 Ir; Cl to 1 Al and 1 Ir", 1.19]], "structure_Å": "Al1 0.00 0.00 1.91; Cl2 -1.22 0.83 3.43; Cl3 1.62 -1.29 2.71; H4 -1.15 -1.69 1.52; Al(s) -1.91 1.15 -0.06; Al(s) 1.70 -1.41 0.11; Ir(s) 0.74 1.08 -0.18; Ir(s) -1.02 -1.38 -0.08"}, "notes_on_the_results": {"doubts": ["It is 1.05 eV higher in rev-vdW-DF2 in the lowest pose found with no bond past the usual limit."]}, "run_times": ["a search for a fragment's poses with the learned potential PET-MAD (68 atoms): 320 s on 16 vCPUs (AMD EPYC).", "relaxations with a learned potential, and not DFT (68 atoms): 11 s on one shared H100.", "rev-vdW-DF2 relaxation of a slab, 8 runs (64 to 68 atoms): 18 to 88 s each on 16 vCPUs (AMD EPYC, Intel Xeon).", "rev-vdW-DF2 single point on a slab, with a search for lower electronic states, 3 runs (64 to 68 atoms): 18 to 242 s each on 16 vCPUs (AMD EPYC, Intel Xeon).", "r²SCAN+rVV10 single point on a slab, with a search for lower electronic states, 2 runs (64 to 68 atoms): 67 to 88 s each on 16 vCPUs (AMD EPYC).", "optB88-vdW single point on a slab, with a search for lower electronic states, 2 runs (64 to 68 atoms): 24 to 52 s each on 16 vCPUs (AMD EPYC).", "RPBE single point on a slab, with a search for lower electronic states, 2 runs (64 to 68 atoms): 18 to 23 s each on 16 vCPUs (AMD EPYC).", "rev-vdW-DF2 force constants of an adsorbate by finite differences in the DFT code (68 atoms): 913 s on 16 vCPUs (Intel Xeon)."]}